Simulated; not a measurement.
{"formula": "Li3TbDy2Se6", "space_group": "C2/m", "property": "refractive index and optical absorption", "method": {"name": "r²SCAN by independent particles, moved to HSE06's gap, without excitons, local fields, phonons or spin–orbit coupling", "program": "our DFT code", "known_error": "We have no test with 4f electrons held in the core, and in our tests on 54 other crystals with direct gaps over 1.2 eV, it missed the refractive index measured below the gap by 3% on average."}, "notes": ["The 4f electrons of Tb and Dy are held in the core, so every transition from or to them is missing, and the real crystal can absorb light below these onsets.", "The onsets share the error of HSE06's gap. In our tests on six semiconductors with 4f electrons in the core, HSE06's gap was narrower than the measured one, mostly an edge of absorption, by 0.35 eV on average and by up to 0.6.", "Coordinates of k are in the reciprocal axes of the conventional cell.", "The remaining notes are on the crystal's structure and ground state.", "Tb and Dy are calculated as trivalent, with their 4f electrons held in the core, so those moments and levels are left out. Their PAW files are pslibrary's, regenerated with an added f projector that was set by agreement with VASP.", "The gap in r²SCAN is typically 20 to 30% too narrow, by our tests."], "caution": "Some of these results are doubtful; see the notes after them.", "values": {"refractive_index_at_long_wavelengths": 2.47, "electronic_permittivity": 6.12, "refractive_index_at_589_nm": 2.65, "refractive_index_at_589_nm_by_polarisation": {"perpendicular to the ab plane": 2.54, "along a": 2.7, "along b": 2.7}, "birefringence_at_long_wavelengths": 0.11, "birefringence_at_589_nm": 0.15, "abbe_number": null, "onset_of_direct_absorption_at_1_per_μm_eV": 3.47, "onset_above_band_gap_eV": 1.14, "onset_of_direct_absorption_at_10_per_μm_eV": 3.52, "direct_absorption_at_589_nm_per_μm": 0, "efficiency_of_an_ideal_solar_cell_0.5_μm_thick_by_direct_absorption_percent": 0.9}, "structure": {"cell": {"a": 7.034, "b": 12.183, "c": 6.9, "beta": 109.87}, "sites": [["Li", "2a", 0, 0, 0], ["Li", "4g", 0, 0.333, 0], ["Tb", "2d", 0, 0.5, 0.5], ["Dy", "4h", 0, 0.1666, 0.5], ["Se", "4i", 0.2494, 0, 0.7517], ["Se", "8j", 0.2489, 0.1673, 0.2485]], "relaxed_in": "r²SCAN", "starting_structure": "a calculated one from the Alexandria database"}, "ground_state": {"method": "r²SCAN", "program": "our DFT code", "energy_above_hull_meV_per_atom": 0, "magnetic_order_without_4f_moments": "none"}, "notes_on_the_results": {"notes": ["Every transition is moved up by 0.43 eV, which makes the least direct gap 2.93 eV, as in HSE06. The band gap in HSE06 is 2.33 eV, and without phonons nothing is absorbed between the two.", "The transition across r²SCAN's least direct gap, at a point near k = (0.01, 0.75, 0), is forbidden or nearly so: its Kane energy 2|p|²/m is under 0.01 eV. The first transition at that point whose mean Kane energy is 1 eV or more lies 0.65 eV higher.", "Direct absorption that is under 1 per μm, but can still matter in a thick piece, begins at the least direct gap of 2.93 eV.", "The polarisations' onsets lie close together: their spread, from where one reaches 1 per μm to where all do, is 0.02 eV.", "Up to 10 eV, the mean ε₂, smoothed by 0.1 eV, has peaks of 12 at 4.0 eV and 11 at 6.3 eV.", "The mean index rises by 0.1548 from 656 to 486 nm, for an Abbe number of 10.6, which doesn't count, since with phonons the crystal would absorb some of that light across its indirect gap.", "Sunlight (AM1.5G) offers 8.5 mA/cm² above the band gap of 2.33 eV, of which a film 500 nm thick on a mirror, with no reflection at its front, absorbs 0.5 by direct transitions. With only the radiative loss of a perfect absorber with that gap, a film's efficiency would be 0.9%. With so indirect a gap a real film also absorbs with a phonon's help, as silicon does, and could be far more efficient."]}, "run_times": {"this_property": ["Our DFT code, HSE06 single point with band energies (12 atoms, 36 k-points, bands at 3 k-points): 2.1 min on 16 vCPUs (Intel Xeon).", "Our DFT code, r²SCAN single point with independent-particle optics (12 atoms, 4×4×4 k-mesh, 136 bands, k·p interpolation between the k-points): 2.3 min on 4 vCPUs (Intel Xeon).", "Our DFT code, r²SCAN single point with independent-particle optics (12 atoms, 4×4×4 k-mesh, 1 k-point for the optics, 39 empty bands): 37 s on 4 vCPUs (Intel Xeon).", "Together these used 46 vCPU-minutes."]}}